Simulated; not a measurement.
{"conductor": "TiN (rock salt)", "boundary": "Σ83 (119)[1-10] symmetric tilt boundary", "disorientation_deg": 17.9, "series": ["The resistance of grain boundaries in TiN (rock salt): symmetric tilt about [1-10]", "The resistance of the Σ83 (119)[1-10] symmetric tilt boundary in cubic conductors"], "method": "Landauer transmission at zero bias between two semi-infinite perfect crystals, from plane-wave PAW DFT in our DFT code, in r²SCAN, PBEsol and LAK (the meta-GGA of Lebeda, Aschebrock and Kümmel), all on one structure. The junction's potential comes from a slab of 232 atoms, with about 15 Å or more of each crystal, k-points that span 57 Å or more, Fermi–Dirac occupations at 300 K and no search for lower electronic states. Each crystal's potential comes from a bulk run of its own. The plane waves fade out smoothly around 510 eV in r²SCAN, 480 eV in PBEsol and 570 eV in LAK. The conductance per area, G, is averaged over the electrons' energies at 300 K, with the atoms at rest, and is summed over 421 inequivalent k-points in r²SCAN, on a fixed mesh of 40×40. With G₁ and G₂ the perfect crystals' ballistic conductances, the specific resistance is 1/G − (1/G₁ + 1/G₂)/2, a formula that takes the arriving electrons' directions to be randomised. 1 fΩ m² is 10⁻¹⁵ Ω m². In r²SCAN, PBEsol and LAK we left out the program's second self-consistent run, at 300 K and on refined k-points.", "structure_found_by": "The clean boundary is flat, ordered and at 0 K. 1,273 trials on interatomic potentials, ranked by the learned potential PET-MAD, proposed its forms, at the crystal's own composition. r²SCAN relaxed the best in a periodic bicrystal, whose boundaries are about 13 Å apart, and this is the lowest that ended soundly, or the simplest that ties with it. It was then set between two perfect crystals at r²SCAN's lattice, which were held at the offset of that bicrystal's grains, and r²SCAN relaxed the 25 Å between them again, in a slab with about 7 Å or more of each.", "tests": "On 15 ordered grain boundaries in 11 conductors, 25 Å of each crystal in the slab changed the resistance by at most 0.5%. Relaxing a region about 10 Å thicker around each of those boundaries changed its resistance by at most 2%. As a second code, SIESTA with TBtrans repeated 200 of our smaller ordered boundaries in PBEsol, on the same structures and by the same formula. Of those, 95 had a guest, and 183 were drawn at random. It gave no result on 2 more. Our DFT code's whole resistance differed from SIESTA's by a median 1.3%, and by at most 20%.", "lab_check": "We found no usable measurement of the resistance of a boundary or fault in such a compound. On elemental metals' clean boundaries this method missed its lab check, as in earlier studies, since real polycrystals resisted up to several times as much.", "doubts": ["Some of these results are doubtful; see the notes after them."], "results": {"r²SCAN": {"specific_resistance_fOhm_m2": 1.71, "conductance_per_fOhm_m2": 0.3872, "perfect_crystal's_ballistic_conductance_per_fOhm_m2": 1.15, "percent_of_channels_reflected": 66.3, "change_in_the_resistance_on_every_other_k_point_percent": -0.4}, "PBEsol": {"specific_resistance_fOhm_m2": 1.71, "conductance_per_fOhm_m2": 0.3864, "perfect_crystal's_ballistic_conductance_per_fOhm_m2": 1.14, "percent_of_channels_reflected": 66.2, "change_in_the_resistance_on_every_other_k_point_percent": -0.3}, "LAK": {"specific_resistance_fOhm_m2": 1.7, "conductance_per_fOhm_m2": 0.389, "perfect_crystal's_ballistic_conductance_per_fOhm_m2": 1.15, "percent_of_channels_reflected": 66.2, "change_in_the_resistance_on_every_other_k_point_percent": -0.4}}, "range_across_methods_as_percent_of_their_mean": 0.7, "resistivity_that_one_such_boundary_across_a_line_every_10_nm_would_add_uOhm_cm": {"r²SCAN": 17.1, "PBEsol": 17.1, "LAK": 17.0}, "copper_calculated_likewise": {"boundary": "Σ5 (210)[001] symmetric tilt boundary", "specific_resistance_fOhm_m2": {"r²SCAN": 0.142, "PBEsol": 0.14, "LAK": 0.146}, "this_boundary's_over_that": {"r²SCAN": 12, "PBEsol": 12, "LAK": 12}}, "the_boundary": {"about": "In r²SCAN, for the clean boundary in the periodic bicrystal. A bond joins unlike atoms within 2.64 Å. An atom is disturbed if its neighbours lie, as a root mean square, over a tenth of the shortest bond from their places in either grain.", "lattice_constants_A": [4.232, 4.232, 4.232], "energy_J_m2": 2.256, "excess_volume_A3_per_A2": 1.06, "repeat's_area_A2": 40.8, "the_boundary's_plane_is": "no mirror or glide plane", "disturbed_atoms_per_nm2": 49.0, "net_bonds_missing_per_nm2": 17.2, "shortest_distances_A": {"bicrystal": {"N–N": 2.82, "N–Ti": 1.86, "Ti–Ti": 2.84}, "bulk": {"N–N": 2.99, "N–Ti": 2.12, "Ti–Ti": 2.99}}}, "its_electrons": {"method": "r²SCAN", "percent_reflected_at_0.15_eV_below_the_Fermi_level_at_it_and_0.15_eV_above": [67, 66, 65], "least_and_most_Bader_charge_e": {"between_the_crystals": {"N": [-1.87, -1.57], "Ti": [1.54, 1.93]}, "in_the_lower_crystal": {"N": -1.83, "Ti": 1.83}}}, "structure": {"repeat_in_the_plane_A": [[2.9926, 0.0, 0.0], [1.4963, 13.632, 0.0]], "lower_crystal": {"fills_the_heights_below_A": 0.373, "vectors_A": [[-2.9926, 0.0, 0.0], [1.4963, -13.632, 0.0], [0.0, 2.9563, 0.4645]], "atoms_A": [["Ti", 0.748, 0.73, 6.295], ["N", 0.748, 3.358, 8.85]]}, "atoms_between_A": [["N", 0.748, 4.672, 0.479], ["Ti", 2.244, 6.145, 0.732], ["N", 3.741, 7.627, 0.938], ["Ti", 2.244, 9.103, 1.192], ["N", 3.741, 10.588, 1.394], ["Ti", 2.244, 12.07, 1.654], ["N", 3.741, 13.548, 1.877], ["Ti", 0.748, 1.393, 2.117], ["N", 2.244, 2.866, 2.348], ["Ti", 0.748, 4.338, 2.578], ["N", 2.244, 5.815, 2.814], ["Ti", 3.741, 7.296, 3.028], ["N", 2.244, 8.778, 3.259], ["Ti", 3.741, 10.259, 3.475], ["N", 2.244, 11.741, 3.727], ["Ti", 3.741, 13.226, 3.961], ["N", 0.748, 1.066, 4.221], ["Ti", 2.244, 2.546, 4.428], ["N", 0.748, 4.009, 4.698], ["Ti", 2.244, 5.485, 4.896], ["N", 3.741, 6.962, 5.119], ["Ti", 2.244, 8.443, 5.325], ["N", 3.741, 9.934, 5.554], ["Ti", 2.244, 11.419, 5.788], ["N", 3.741, 12.898, 6.036], ["Ti", 0.748, 0.733, 6.326], ["N", 2.244, 2.213, 6.544], ["Ti", 0.748, 3.681, 6.817], ["N", 2.244, 5.153, 7.016], ["Ti", 0.748, 6.619, 7.202], ["N", 2.244, 8.121, 7.387], ["Ti", 3.741, 9.615, 7.652], ["N", 2.244, 11.093, 7.883], ["Ti", 3.741, 12.574, 8.097], ["N", 0.748, 0.417, 8.409], ["Ti", 2.244, 1.903, 8.656], ["N", 0.748, 3.347, 8.945], ["Ti", 2.244, 4.824, 9.135], ["N", 0.748, 6.289, 9.312], ["Ti", 2.244, 7.787, 9.43], ["N", 3.741, 9.314, 9.631], ["Ti", 2.244, 10.855, 9.914], ["N", 3.741, 12.243, 10.264], ["Ti", 0.748, 0.087, 10.369], ["N", 2.244, 1.518, 10.823], ["Ti", 0.748, 2.98, 10.968], ["N", 2.244, 4.447, 11.379], ["Ti", 0.748, 5.962, 11.454], ["N", 2.244, 7.48, 11.485], ["Ti", 3.741, 8.86, 11.599], ["N", 3.741, 8.903, 13.455], ["Ti", 2.244, 7.48, 13.565], ["N", 0.748, 5.962, 13.583], ["Ti", 2.244, 4.451, 13.706], ["N", 0.748, 2.968, 13.912], ["Ti", 2.244, 1.543, 14.377], ["N", 0.748, 0.063, 14.504], ["Ti", 3.741, 12.271, 14.942], ["N", 2.244, 10.828, 15.118], ["Ti", 3.741, 9.381, 15.293], ["N", 2.244, 7.817, 15.574], ["Ti", 0.748, 6.287, 15.7], ["N", 2.244, 4.82, 15.865], ["Ti", 0.748, 3.383, 16.116], ["N", 2.244, 1.897, 16.349], ["Ti", 0.748, 0.447, 16.66], ["N", 3.741, 12.588, 16.89], ["Ti", 2.244, 11.098, 17.208], ["N", 3.741, 9.629, 17.406], ["Ti", 2.244, 8.132, 17.596], ["N", 0.748, 6.649, 17.805], ["Ti", 2.244, 5.175, 18.015], ["N", 0.748, 3.703, 18.235], ["Ti", 2.244, 2.228, 18.444], ["N", 0.748, 0.761, 18.749], ["Ti", 3.741, 12.914, 18.966], ["N", 2.244, 11.435, 19.259], ["Ti", 3.741, 9.946, 19.472], ["N", 2.244, 8.463, 19.69], ["Ti", 3.741, 6.977, 19.908], ["N", 2.244, 5.503, 20.111], ["Ti", 0.748, 4.035, 20.356], ["N", 2.244, 2.556, 20.566], ["Ti", 0.748, 1.091, 20.838], ["N", 3.741, 13.239, 21.062], ["Ti", 2.244, 11.757, 21.31], ["N", 3.741, 10.276, 21.549], ["Ti", 2.244, 8.792, 21.773], ["N", 3.741, 7.314, 21.992], ["Ti", 2.244, 5.836, 22.215], ["N", 0.748, 4.359, 22.44], ["Ti", 2.244, 2.887, 22.686], ["N", 0.748, 1.408, 22.909], ["Ti", 3.741, 13.564, 23.162], ["N", 2.244, 12.083, 23.389], ["Ti", 3.741, 10.603, 23.625], ["N", 2.244, 9.122, 23.856], ["Ti", 3.741, 7.645, 24.077], ["N", 2.244, 6.166, 24.315], ["Ti", 0.748, 4.686, 24.525], ["N", 2.244, 3.213, 24.782], ["Ti", 0.748, 1.731, 24.985]], "upper_crystal": {"fills_the_heights_above_A": 25.122, "vectors_A": [[2.9926, 0.0, 0.0], [-1.4963, 13.632, 0.0], [0.0, -2.9563, 0.4645]], "atoms_A": [["Ti", 3.741, 12.902, 18.967], ["N", 3.741, 10.274, 21.522]]}}, "notes_on_the_results": {"doubts": ["In the transmission's longer slab r²SCAN leaves a force of 0.23 eV/Å on a relaxed atom."]}, "run_times": ["r²SCAN relaxation between two leads, in our DFT code (162 atoms): 25 s on one H100.", "r²SCAN transmission in our DFT code (232 atoms): 169 s on one H100.", "PBEsol transmission in our DFT code (232 atoms): 161 s on one H100.", "LAK transmission in our DFT code (232 atoms): 235 s on one H100."]}